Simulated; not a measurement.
{"series": "La on Zn's site in different crystals", "what_changes": "the host, in order of its band gap", "about": "These values are gathered from the members' own records, and the series may have further members that aren't given here. A pair of members is compared in the methods that have both. The methods disagree on it if two put it in opposite orders, each by more than any stated margin, and it's otherwise too close to tell if one is within that margin. Signs are counted likewise. A percentage is null where the mean size is within the margin. Agreement between methods doesn't show that they're right.", "quantities": [{"quantity": "the donor level, at which it stops being positive, in eV below the conduction-band bottom", "methods_and_checks": ["Each member is one guest atom in a supercell at one k-point, corrected for the cell's size, and usually by a larger cell in r²SCAN, which in narrow gaps has four. With VASP its structures were searched for in PBEsol and relaxed in r²SCAN, with rVV10 where that is named. The hybrids HSE06 and DD-RSH-CAM, in our DFT code, start mainly from those and from each other's, and r²SCAN's levels are set against HSE06's band edges, so the three aren't independent. Spin–orbit coupling is left out. Where an element has several sites, members may be on different ones. A value that isn't settled is left out, and the members' own records have further doubts. On 104 measured levels r²SCAN was 14% of the gap off on average, which passed our mark. It missed on 3d metals on a site and in Ge. On 105 measured levels HSE06 was 13% of the gap off on average, which passed our mark. It missed on 3d metals on a site, on interstitials and in Ge. On 98 measured levels DD-RSH-CAM was 16% of the gap off on average, which passed our mark. It missed on 3d metals on a site, on interstitials, in Ge, on single acceptors, on interstitial hydrogen and on 3d metals. The tests of the method as it's run here weren't blind: the calculation, and our rules for which values count, were refined after results on those cases had been seen, though nothing was fitted to them. In earlier blind tests against measurement, all three passed our mark on hydrogen and missed it on single donors, and r²SCAN passed it on 3d metals and missed it on single acceptors. A level in the gap is never negative, so the tally of signs says nothing here."], "members": [{"member": "ZnO (P6_3mc)", "note": "A hydrogen-like model gives it in each method.", "r²SCAN": 0.03, "HSE06": 0.03, "DD-RSH-CAM": 0.03}, {"member": "ZnInGaO4 (R3m)", "note": "A hydrogen-like model gives it in each method.", "r²SCAN": 0.03, "HSE06": 0.03, "DD-RSH-CAM": 0.03}, {"member": "ZnSe (F-43m)", "note": "A hydrogen-like model gives it in each method.", "r²SCAN": 0.02, "HSE06": 0.02, "DD-RSH-CAM": 0.02}, {"member": "MgZn7Se8 (F-43m)", "note": "A hydrogen-like model gives it in each method.", "r²SCAN": 0.02, "HSE06": 0.02, "DD-RSH-CAM": 0.02}, {"member": "Zn2SnO4 (P4_122)", "note": "A hydrogen-like model gives it in each method.", "r²SCAN": 0.03, "HSE06": 0.03, "DD-RSH-CAM": 0.03}, {"member": "MgZn3Se4 (P-43m)", "note": "A hydrogen-like model gives it in each method.", "r²SCAN": 0.03, "HSE06": 0.03, "DD-RSH-CAM": 0.03}, {"member": "Zn4SeS3 (P-43m)", "note": "It is (+1/−1) in DD-RSH-CAM. A hydrogen-like model gives it in r²SCAN and HSE06.", "r²SCAN": 0.03, "HSE06": 0.03, "DD-RSH-CAM": 0.11}, {"member": "MgZnO2 (Pmc2_1)", "note": "A hydrogen-like model gives it in each method.", "r²SCAN": 0.08, "HSE06": 0.08, "DD-RSH-CAM": 0.08}], "agreement": {"margin": 0.05, "all methods": {"on_each_member's_sign": {"agree": 1, "disagree": 0, "too_close_to_tell": 7}, "on_each_pair's_order": {"agree": 2, "disagree": 0, "too_close_to_tell": 26}}, "HSE06 against r²SCAN": {"on_each_member's_sign": {"agree": 1, "disagree": 0, "too_close_to_tell": 7}, "on_each_pair's_order": {"agree": 2, "disagree": 0, "too_close_to_tell": 26}, "mean_difference": 0.0, "mean_absolute_difference_as_percent_of_the_mean_size": null, "mean_absolute_difference_in_changes_between_members_as_percent_of_their_mean_size": null}, "DD-RSH-CAM against r²SCAN": {"on_each_member's_sign": {"agree": 1, "disagree": 0, "too_close_to_tell": 7}, "on_each_pair's_order": {"agree": 2, "disagree": 0, "too_close_to_tell": 26}, "mean_difference": 0.01, "mean_absolute_difference_as_percent_of_the_mean_size": null, "mean_absolute_difference_in_changes_between_members_as_percent_of_their_mean_size": null}}}, {"quantity": "formation energy from the elements at 0 K, with the Fermi level in mid-gap, in eV", "methods_and_checks": ["The guest comes from its element at 0 K, and any atom that it replaces returns to its own, so no compound limits their chemical potentials. The Fermi level is in the middle of HSE06's gap, and each method has its own lowest charge there. The elements have r²SCAN's structures and magnetic orders in each method, but for weak moments and moves worth under 0.05 eV, and any change that r²SCAN found in a larger supercell is added in each. Unless it's noted otherwise, the r²SCAN and rev-vdW-DF2 values are VASP's, shifted by our DFT code's difference from it on single points in r²SCAN. The HSE06 value comes from the same code and supercells as its levels, with no dispersion forces. The rev-vdW-DF2 value comes from single points in VASP on r²SCAN's structures and spins, at each charge within 0.5 eV of the lowest in r²SCAN. HSE06's and rev-vdW-DF2's formation energies haven't been checked against measurements."], "members": [{"member": "ZnO (P6_3mc)", "note": "HSE06's value rests on elemental La, and a hybrid is poorly suited to a metal with partly filled d bands.", "r²SCAN": -4.3, "HSE06": -4.08, "rev-vdW-DF2": -4.05}, {"member": "ZnInGaO4 (R3m)", "note": "HSE06's value rests on elemental La, and a hybrid is poorly suited to a metal with partly filled d bands.", "r²SCAN": -4.47, "HSE06": -4.38, "rev-vdW-DF2": -4.21}, {"member": "ZnTe (F-43m)", "r²SCAN+rVV10": -0.96, "rev-vdW-DF2": -0.69}, {"member": "ZnSe (F-43m)", "note": "HSE06's value rests on elemental La, and a hybrid is poorly suited to a metal with partly filled d bands.", "r²SCAN": -1.6, "HSE06": -1.43, "rev-vdW-DF2": -1.35}, {"member": "MgZn7Se8 (F-43m)", "note": "HSE06's value rests on elemental La, and a hybrid is poorly suited to a metal with partly filled d bands.", "r²SCAN": -1.88, "HSE06": -1.69, "rev-vdW-DF2": -1.49}, {"member": "Zn2SnO4 (P4_122)", "note": "HSE06's value rests on elemental La, and a hybrid is poorly suited to a metal with partly filled d bands.", "r²SCAN": -4.95, "HSE06": -4.84, "rev-vdW-DF2": -4.57}, {"member": "MgZn3Se4 (P-43m)", "note": "HSE06's value rests on elemental La, and a hybrid is poorly suited to a metal with partly filled d bands.", "r²SCAN": -1.94, "HSE06": -1.79, "rev-vdW-DF2": -1.53}, {"member": "Zn4SeS3 (P-43m)", "note": "HSE06's value rests on elemental La, and a hybrid is poorly suited to a metal with partly filled d bands.", "r²SCAN": -1.65, "HSE06": -1.48, "rev-vdW-DF2": -1.33}, {"member": "MgZnSe2 (P-4m2)", "note": "HSE06's value rests on elemental La, and a hybrid is poorly suited to a metal with partly filled d bands.", "r²SCAN+rVV10": -2.08, "HSE06": -1.87, "rev-vdW-DF2": -1.62}, {"member": "MgZnO2 (Pmc2_1)", "note": "HSE06's value rests on elemental La, and a hybrid is poorly suited to a metal with partly filled d bands.", "r²SCAN": -3.81, "HSE06": -3.68, "rev-vdW-DF2": -3.56}, {"member": "ZnS (F-43m)", "note": "HSE06's value rests on elemental La, and a hybrid is poorly suited to a metal with partly filled d bands.", "r²SCAN": -1.51, "HSE06": -1.36, "rev-vdW-DF2": -1.23}], "agreement": {"margin": 0.1, "all methods": {"on_each_member's_sign": {"agree": 11, "disagree": 0}, "on_each_pair's_order": {"agree": 41, "disagree": 0, "too_close_to_tell": 5}}, "HSE06 against rev-vdW-DF2": {"on_each_member's_sign": {"agree": 10, "disagree": 0}, "on_each_pair's_order": {"agree": 40, "disagree": 0, "too_close_to_tell": 5}, "mean_difference": -0.166, "mean_absolute_difference_as_percent_of_the_mean_size": 6.7, "mean_absolute_difference_in_changes_between_members_as_percent_of_their_mean_size": 6.1}, "r²SCAN against rev-vdW-DF2": {"on_each_member's_sign": {"agree": 9, "disagree": 0}, "on_each_pair's_order": {"agree": 32, "disagree": 0, "too_close_to_tell": 4}, "mean_difference": -0.31, "mean_absolute_difference_as_percent_of_the_mean_size": 12.0, "mean_absolute_difference_in_changes_between_members_as_percent_of_their_mean_size": 4.7}, "r²SCAN+rVV10 against rev-vdW-DF2": {"on_each_member's_sign": {"agree": 2, "disagree": 0}, "on_each_pair's_order": {"agree": 1, "disagree": 0}, "mean_difference": -0.365, "mean_absolute_difference_as_percent_of_the_mean_size": 31.6, "mean_absolute_difference_in_changes_between_members_as_percent_of_their_mean_size": 20.4}}}]}